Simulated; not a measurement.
{"formula": "C6H2ClLi2N9", "space_group": "P1", "property": "spin–orbit splittings at the band edges", "method": {"name": "r²SCAN with spin–orbit coupling", "program": "dft", "known_error": "In our tests on 11 semiconductors with no atom heavier than tellurium, r²SCAN's split-off energies were typically 5% under the measured ones (in Carrier and Wei, arXiv:cond-mat/0403409), while its gaps are usually too narrow, and its spin splittings have had only one test against measurement (Sakano et al., arXiv:1205.3005)."}, "notes": ["The bands, and so the gap, were made self-consistent with spin–orbit coupling, with no atom moved.", "Coordinates of k are in the reciprocal axes of the conventional cell.", "The remaining notes are on the crystal's structure and ground state.", "The gap in r²SCAN+rVV10 is typically 20 to 30% too narrow, by our tests."], "values": {"r²SCAN_gap_without_the_coupling_eV": 3.11, "r²SCAN_gap_with_the_coupling_eV": 3.11, "valence_top_at": "near k = (0, 0.17, −0.25)", "conduction_bottom_at": "near k = (0, 0.32, 0.66)", "valence_spin_splitting_meV": 0, "conduction_spin_splitting_meV": 0}, "structure": {"cell": {"a": 6.6, "b": 8.559, "c": 8.559, "alpha": 60.34, "beta": 86.47, "gamma": 88.46}, "sites": [["Li", "1a", 0, 0, 0], ["Li", "1a", -0.0153, 0.1014, 0.356], ["Li", "1a", 0.4848, 0.8412, 0.25], ["Li", "1a", 0.4982, 0.304, 0.1289], ["C", "1a", 0.4645, 0.4294, 0.5953], ["C", "1a", 0.4634, 0.5969, 0.7672], ["C", "1a", 0.4681, 0.2296, 0.5004], ["C", "1a", 0.4683, 0.8907, 0.6732], ["C", "1a", 0.4761, 0.5291, 0.2944], ["C", "1a", 0.4756, 0.6962, 0.9707], ["C", "1a", 0.9678, 0.5643, 0.4821], ["C", "1a", 0.9653, 0.7361, 0.6498], ["C", "1a", 0.973, 0.4697, 0.2824], ["C", "1a", 0.9738, 0.6434, 0.943], ["C", "1a", 0.9749, 0.2662, 0.5845], ["C", "1a", 0.9742, 0.9427, 0.7435], ["N", "1a", 0.4619, 0.2551, 0.6399], ["N", "1a", 0.4573, 0.4491, 0.7449], ["N", "1a", 0.4646, 0.0594, 0.5238], ["N", "1a", 0.462, 0.761, 0.6265], ["N", "1a", 0.472, 0.5688, 0.431], ["N", "1a", 0.4761, 0.3589, 0.3247], ["N", "1a", 0.4703, 0.5547, 0.9408], ["N", "1a", 0.4761, 0.8694, 0.8352], ["N", "1a", 0.4802, 0.6804, 0.1344], ["N", "1a", 0.9608, 0.7134, 0.5027], ["N", "1a", 0.9693, 0.6107, 0.3061], ["N", "1a", 0.9676, 0.5971, 0.814], ["N", "1a", 0.9719, 0.4024, 0.6222], ["N", "1a", 0.967, 0.9109, 0.6048], ["N", "1a", 0.9742, 0.4929, 0.1113], ["N", "1a", 0.9791, 0.8074, 0.9188], ["N", "1a", 0.9787, 0.1037, 0.7323], ["N", "1a", 0.9748, 0.2956, 0.413], ["H", "1a", 0.4406, 0.328, 0.8585], ["H", "1a", 0.4613, 0.053, 0.409], ["H", "1a", 0.9455, 0.8279, 0.3841], ["H", "1a", 0.9762, 0.3797, 0.1014], ["Cl", "1a", 0.2447, 0.092, 0.1549], ["Cl", "1a", 0.7444, 0.0771, 0.1712]], "relaxed_in": "r²SCAN+rVV10", "starting_structure": "a calculated one from the Materials Project"}, "ground_state": {"method": "r²SCAN+rVV10", "program": "dft", "energy_above_hull_meV_per_atom": 42, "magnetic_order": "none"}, "notes_on_the_results": {"notes": ["Without the coupling, neither edge is a threefold level that lies clear of the other bands, so no split-off energy is given.", "Spins at the valence edge: the band's two branches lie within 1 meV of each other. The edge lies 0.187 Å⁻¹ from the zone-boundary point k = (0, 0, 0.5), where time reversal makes them meet, and 3.4 meV higher than the band there. That is more than the splitting, so the edge has been moved by something else, and no linear coefficient describes it.", "Spins at the conduction edge: the band's two branches lie within 1 meV of each other. The edge is a valley away from the k-points at which time reversal makes them meet, so it has no linear coefficient."]}, "run_times": {"this_property": ["r²SCAN single point, 2 runs (40 atoms): 13 s (36 k-points) and 17 s (120 k-points) on 16 vCPUs.", "r²SCAN single point with band energies, 3 runs (40 atoms, 36 k-points): from 12 s (bands at 30 k-points) to 23 s (bands at 116 k-points) on 16 vCPUs (AMD EPYC), summing to 49 s.", "r²SCAN+SOC single point with band energies (40 atoms, 36 k-points, with a search for the band edges over many further k-points): 2.3 min on 16 vCPUs (Intel Xeon).", "Together these used 58 vCPU-minutes."]}}